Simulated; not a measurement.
{"formula": "ScIr3B2", "space_group": "P6/mmm", "property": "surface energy and work function", "of": {"face": "(1 1 -2 1)", "termination": "half a plane of Ir, with ScIr2B2 at 1.00 Å beneath it as cut"}, "method": {"name": "r²SCAN on a slab", "program": "dft", "known_error": "In our r²SCAN tests, work functions were 0.2 eV too low on average and up to 0.7 (37 faces of 16 crystals), and five elements' mean surface energies within 21% of measurement; compounds' are untested."}, "notes": ["The surface stress is rough: in our test on one face of a metal, it went from 0.8 to 1.9 N/m with the mesh and the thickness.", "The cut leaves half of one plane on each side, and a face that ends in a whole plane can have very different values.", "The slab is bare and stoichiometric. A learned potential (PET-OMat) chose its cut and starting positions, from which r²SCAN relaxed it. A reconstruction may have been missed, and no other thickness was tried.", "The values leave out spin–orbit coupling.", "The remaining notes are on the crystal's structure and ground state.", "r²SCAN can give a metal moments that are too large, or that the real one lacks, and can choose the wrong order."], "caution": "Some of these results are doubtful; see the notes after them.", "structure": {"cell": {"a": 5.54, "c": 2.901}, "sites": [["Sc", "1a", 0, 0, 0], ["Ir", "3g", 0.5, 0, 0.5], ["B", "2c", "1/3", "2/3", 0]], "relaxed_in": "r²SCAN", "starting_structure": "a calculated one from the Materials Project", "slab": {"atoms": 72, "thickness_A": 12.0, "surface_cell": {"a": 8.02, "b": 9.6, "gamma": 90.0}}}, "values": {"surface_energy_J_per_m2": 1.97, "work_function_eV": 4.95, "tensile_surface_stress_averaged_over_directions_N_per_m": 5.5, "outer_atoms_move_out_from_slab_middle_A": {"Ir": -0.6}}, "ground_state": {"method": "r²SCAN", "program": "dft", "energy_above_hull_meV_per_atom": 57, "magnetic_order": "antiferromagnetic", "kind_of_order_is_decided_in_this_method": false}, "notes_on_the_results": {"notes": ["Relaxing forms new B–B bonds of 1.98 Å.", "The slab loses the crystal's weak moments, of up to 0.25 μB, so its energy is counted from the crystal without them. A run can lose moments even where they would lower its energy, so a slab with moments may be lower.", "The cut breaks 20.8 Sc–Ir (3.13 Å), 18.2 Ir–Ir (2.77 to 2.90 Å), 15.6 Ir–B (2.16 Å), 10.4 Sc–B (3.20 Å) and 2.6 Sc–Sc (2.90 Å) bonds per nm², for the two new faces together.", "Another cut of this face gives 2.02 J/m², as the mean of its two sides.", "The remaining notes are on the crystal's structure and ground state.", "The magnetic order is undecided, since the lowest states are too close to rank with confidence."]}, "run_times": {"this_property": ["The learned potential PET-OMat, first guess at the structure, which DFT may not use (12 atoms): 7 s on 4 vCPUs (Intel Xeon).", "The learned potential PET-OMat, screening and relaxations of candidate slabs, 3 runs (at most 96 atoms): from 44 s (1 face) to 3.3 min (10 faces) on 16 vCPUs (Intel Xeon), summing to 5.4 min.", "r²SCAN relaxation in a fixed cell, 9 runs (spin-polarised, cell with vacuum): from 76 s (24 atoms, 91 k-points, 5 steps) to 13 min (72 atoms, 20 k-points, 10 steps) on 16 vCPUs (AMD EPYC), summing to 60 min.", "r²SCAN single point, 13 runs: from 19 s (12 atoms, 1,380 k-points) to 4.4 min (48 atoms, 95 k-points, spin-polarised, cell with vacuum) on 16 vCPUs (AMD EPYC), summing to 21 min.", "Together these used 23 vCPU-hours.", "These runs were for 6 cuts of its faces together."]}}